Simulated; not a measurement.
{"formula": "AcPdSi3", "space_group": "I4mm", "property": "plasma frequency and Fermi velocity", "method": {"name": "r²SCAN", "program": "The DFT code and BoltzTraP2 26.3.1", "known_error": "In our tests on 28 metals, its plasma frequencies missed the measured ones by 13% in the median and were mostly too high, most of all in the magnets Fe and FeSn, at 1.7 and 2.6 times the measured."}, "notes": ["BoltzTraP2 interpolated the bands from 180 irreducible k-points. The sums over the Fermi surface are at 300 K, without spin–orbit coupling. The plasma frequency is Drude's, unscreened. All electrons are taken to have one mean free path λ, which isn't calculated. Correlations that make electrons heavier are left out."], "structure": {"cell": {"a": 4.433, "c": 9.834}, "sites": [["Ac", "2a", 0, 0, 0], ["Pd", "2a", 0, 0, 0.3542], ["Si", "2a", 0, 0, 0.6121], ["Si", "4b", 0, 0.5, 0.2435]], "relaxed_in": "r²SCAN", "starting_structure": "a calculated one from the Alexandria database"}, "values": {"plasma_frequency_eV": 4.96, "rms_fermi_velocity_1e5_m_per_s": 8.89, "resistivity_times_mean_free_path_1e-16_ohm_m2": 18.5, "lowest_plasma_frequency_eV": 2.67, "highest_plasma_frequency_eV": 5.78, "resistivity_times_mean_free_path_along_best_axis_1e-16_ohm_m2": 14.1, "resistivity_times_mean_free_path_along_worst_axis_1e-16_ohm_m2": 50.2}, "ground_state": {"method": "r²SCAN", "program": "dft", "energy_above_hull_meV_per_atom": 0, "magnetic_order": "none"}, "notes_on_the_results": {"notes": ["The plasma frequency is 5.78 eV in the ab plane and 2.67 along c, with a root mean square of 4.96. On their own k-mesh, these sums have 0.23 states per eV and atom at the Fermi level.", "The resistivity times λ is 14.1 × 10⁻¹⁶ Ω m² in the ab plane and 50.2 along c, with a harmonic mean of 18.5."]}, "run_times": {"this_property": ["r²SCAN single point with band energies, 3 runs (5 atoms, 512 k-points): from 25 s (bands at 89 k-points) to 54 s (bands at 320 k-points) on 4 vCPUs (Intel Xeon), summing to 1.8 min.", "BoltzTraP2, band interpolation and Boltzmann transport, 2 runs (5 atoms, 4 bands): 16 s (89 irreducible k-points) and 16 s (180 irreducible k-points) on 4 vCPUs (AMD EPYC).", "Together these used 9.4 vCPU-minutes."]}}